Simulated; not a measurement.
{"formula": "Ag3PSe4", "space_group": "I-42m", "property": "vacancy", "of": {"defect": "P vacancy", "charge": 0}, "method": {"name": "r²SCAN+rVV10 supercell, relaxed in a fixed cell", "program": "dft", "known_error": "In 25 pure metals the vacancy's energy was 0.3 eV from the measured one on average and up to 1.1 eV off, and five vacancies other than O's in compounds with a gap were 0.2 to 1.1 eV too low; no alloy or metallic compound was checked, and of magnetic compounds only two oxides, whose O vacancies were 0.3 and 0.9 eV too high."}, "notes": ["Only the neutral defect was calculated, though in a crystal with a gap a charged one may cost less.", "The remaining notes are on the crystal's structure and ground state.", "r²SCAN+rVV10 puts Cu's and Ag's filled d levels too high, so such a compound's gap is typically 0.6 to 1.1 eV too narrow, and can close."], "structure": {"cell": {"a": 5.931, "c": 11.221}, "sites": [["Ag", "2a", 0, 0, 0], ["Ag", "4d", 0, 0.5, 0.25], ["P", "2b", 0, 0, 0.5], ["Se", "8i", 0.2183, 0.2183, 0.386]], "relaxed_in": "r²SCAN+rVV10", "starting_structure": "a calculated one from the Open Quantum Materials Database"}, "values": {"formation_energy_with_its_atom_put_in_its_element_eV": null, "element_as": null, "change_of_net_moment_muB": null}, "ground_state": {"method": "r²SCAN+rVV10", "program": "dft", "energy_above_hull_meV_per_atom": 41, "magnetic_order": "none"}, "notes_on_the_results": {"notes": ["Its energy isn't settled. Of the 35 atoms over 5.6 Å away, it moves 9 by more than the 0.5 Å that is allowed. The largest such move is Ag's 0.85 Å, so the supercell may be too small for it, or the crystal unstable. The crystal itself has a lower form, into which the defect lets it relax. With the atom put back, the supercell of 64 atoms relaxes to 10 meV per atom under the crystal, or 0.62 eV in all. There Ag has moved furthest, by 0.65 Å, and to within 0.1 Å the space group is P2_1. In a supercell of 64 atoms that repeats every 11.9 Å, the calculation gave 2.30 eV for the vacancy, against black P (space group Cmce; measured enthalpies usually start from red P or else from white P, which lies higher). That is after 0.28 eV was taken off, by an estimate, for electrons or holes that crowd the bands. The vacancy is set against the supercell relaxed without it, which lies 0.62 eV under the undistorted crystal. A lone vacancy's energy in this crystal may be very different, so nothing here counts as a value. A learned potential (PET-OMat) gave DFT its first guess. Five further starting structures for DFT had a new bond or two between the vacancy's anions, or one anion moved into the empty site. One of the second kind gave the lowest form. Its lead over the other forms may include the crystal's own gain.", "The remaining notes are on the crystal's structure and ground state.", "Another structure of this formula, one from the Materials Project in space group Pmn2_1, lies 26 meV per atom below the crystal."]}, "run_times": {"this_property": ["The learned potential PET-OMat, relaxations of a supercell with a vacancy (63 atoms, 1 defect position): 57 s on 16 vCPUs (AMD EPYC).", "r²SCAN+rVV10 relaxation in a fixed cell, 12 runs (9 k-points): from 38 s (63 atoms, 9 steps) to 6.2 min (63 atoms, spin-polarised, 17 steps) on 16 vCPUs, summing to 24 min.", "r²SCAN+rVV10 single point, 21 runs: from 29 s (63 atoms, 9 k-points, spin-polarised) to 3.6 min (63 atoms, 32 k-points, spin-polarised) on 16 vCPUs, summing to 21 min.", "r²SCAN+rVV10 single point (8 atoms, 72 k-points): 14 s on 4 vCPUs (Intel Xeon).", "Together these used 12 vCPU-hours.", "Its runs, timed or not, include those on the perfect crystal, but not any shared ones behind its element's energy."]}}